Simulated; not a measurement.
{"material": "amorphous SiO₂/largely crystalline HfO₂ with an oxide layer of 50% Na and 50% Zr", "family": "dipole layers between amorphous silica and largely crystalline hafnia", "design": {"dopant": "Zr", "codopant": "Na", "share": 50}, "added_cations_1e14_per_cm2": {"Na": 3.63, "Zr": 3.63}, "method": "Learned potentials made this structure. NEP89 quenched the two films, and PET-MAD relaxed them, and then, with every mass set to 25 u, melted the middle of the stack at 5000 K, held it at 3200 K for 4.5 ps, cooled it to 1400 K in 9 ps and then to 100 K, and relaxed it. r²SCAN at 500 eV (PAW, Γ point, dipole correction) then relaxed it for up to 12 steps, towards 0.12 eV/Å. Atoms tagged 0 stayed where the potentials put them, and those tagged 2 moved as one body. The undoped stacks' and crystalline oxides' values were calculated beforehand in the DFT code, with the same PAW files. A threshold shift is the vacuum step of a blank, which is the same stack with a layer of HfO₂, less this stack's.", "check_against_measurements": "This method missed its check: for six elements, differences between mean shifts were 0.32 V off, where 0.25 was allowed and predicting no change gives 0.44. That supports a large change's direction, and not its size. The other quantities are unchecked. No measured shift was compared for Na. No measured shift was compared for Zr.", "limits": "There is no silicon channel, gate metal or fixed charge, and the layer was put at the interface by hand. The potentials have no explicit long-range electrostatics. PET-MAD's energies favour large dipoles more than r²SCAN's do, so it probably exaggerates differences between layers. The slab's free faces can set its gap. The melt's height is fixed by an assumed volume for each oxide, which the added thickness mostly repeats.", "note": "This is one small glass. Its step scatters from glass to glass by 0.6 to 1.2 V, depending on the layer, so only the mean of many is a prediction. A state's shares are as the DFT code divides it among the atoms, and another division would give other shares.", "zero_of_the_shifts": "The blank only adds HfO₂ to HfO₂, which should shift nothing, yet its vacuum step lies 0.26 ± 0.05 V from that of the stack with no layer, for an unknown cause. So the zero of these shifts is unsure by about that much, and those from the blank were mostly more negative than the measured ones.", "threshold_shift_of_all_cells_V": {"mean": -0.966, "standard_error": 0.083, "cells": 127, "mean_from_the_stack_with_no_layer": -0.701}, "r2SCAN": {"vacuum_step_hafnia_less_silica_eV": 0.131, "slab_gap_eV": 4.213, "highest_filled_state_shares": {"O": 0.95, "Si": 0.0, "Hf": 0.05, "Na": 0.0, "Zr": 0.0}, "lowest_empty_state_shares": {"O": 0.69, "Si": 0.23, "Hf": 0.01, "Na": 0.06, "Zr": 0.01}, "threshold_shift_V": -1.421, "largest_force_left_eV_per_angstrom": 0.072, "dopants": {"Na": {"effective_coordination_number": 3.36, "oxygen_bond_angstrom": 2.363, "share_of_its_oxygens_on_Si": 0.8, "share_of_its_oxygens_on_Hf": 0.2}, "Zr": {"effective_coordination_number": 5.9, "oxygen_bond_angstrom": 2.123, "share_of_its_oxygens_on_Si": 0.35, "share_of_its_oxygens_on_Hf": 0.65}}, "Si_O_Si_bridges": 43, "oxygens_on_one_Si": 10, "O_O_bonds": 0}, "structure_from_the_learned_potentials": {"cell_angstrom": [10.5, 10.5, 28.0], "elements": "O O O Si O Si Si Si Si O O O Si O O Si O O Si O Si O O Si O Si O Si O Si O O O O O Si O O Si O Si O O O O O O Si O O O O O O O Si O Si Si Si Si O Si O O O O O Si O O O O Hf O Hf Hf O O O O O O O O O Hf Hf O O O Hf O Hf O O O O Hf O Hf O O O Hf O Hf Hf O O O O Hf Hf Hf O Hf Hf O Hf O O O Hf Hf Hf O O O Hf O Hf O O O O O O O O Hf O O O O O O Na Na Na O O Zr O Zr Na O Zr O O O Zr", "tags": "101001111001011111000011000010001111110101010010000100011110101101010100221221221222211121211122222122112111212212211112111122121221112121111222111111111111111111", "positions_angstrom": [[2.273, 5.167, 10.306], [8.64, 5.703, 7.325], [1.839, 9.636, 8.842], [5.654, 4.928, 6.515], [6.681, 10.021, 8.625], [5.466, 0.525, 8.651], [9.462, 3.4, 10.384], [2.284, 5.28, 11.95], [1.432, 4.702, 9.02], [6.353, 4.644, 7.962], [8.553, 8.902, 7.207], [1.741, 1.625, 12.64], [1.719, 0.686, 8.306], [8.187, 10.165, 11.551], [7.362, 5.326, 12.769], [9.424, 0.247, 10.692], [4.298, 9.899, 8.372], [0.374, 10.381, 11.342], [2.967, 1.622, 5.737], [2.766, 3.223, 5.426], [8.082, 9.222, 8.704], [2.188, 3.916, 7.795], [7.744, 8.145, 9.91], [1.815, 0.77, 11.317], [8.873, 7.211, 5.178], [7.969, 4.474, 8.172], [9.904, 9.843, 5.166], [2.728, 4.519, 6.38], [6.674, 3.185, 11.462], [0.227, 0.651, 5.707], [0.451, 7.987, 6.548], [4.494, 1.259, 5.244], [9.227, 1.816, 10.397], [9.373, 10.017, 9.261], [8.308, 4.341, 9.707], [3.193, 8.768, 8.732], [1.759, 1.439, 9.769], [5.665, 9.315, 11.106], [8.563, 2.838, 5.784], [4.11, 2.553, 11.909], [8.208, 5.837, 5.754], [5.437, 1.306, 10.067], [2.876, 1.287, 7.331], [6.02, 1.123, 12.902], [8.455, 3.114, 7.398], [5.592, 3.574, 5.65], [3.825, 5.225, 12.46], [9.53, 8.482, 5.994], [0.432, 0.506, 7.323], [6.58, 5.996, 5.707], [1.726, 0.815, 5.045], [1.773, 6.709, 12.536], [4.114, 5.325, 6.641], [0.811, 6.047, 8.334], [7.326, 1.817, 5.369], [7.211, 8.844, 11.35], [3.096, 10.25, 11.388], [6.543, 2.011, 14.212], [4.117, 8.977, 11.452], [1.43, 6.865, 7.082], [5.543, 1.979, 11.552], [1.761, 5.754, 5.931], [7.78, 3.842, 12.507], [0.276, 3.738, 9.562], [8.563, 4.352, 5.098], [4.063, 8.304, 12.882], [5.712, 1.647, 7.482], [3.563, 8.068, 10.164], [5.797, 2.002, 5.912], [7.32, 7.899, 12.597], [2.737, 7.598, 7.712], [9.898, 2.016, 5.403], [8.072, 3.118, 21.142], [9.546, 10.116, 22.526], [3.245, 4.786, 15.031], [9.548, 3.117, 22.526], [1.708, 8.366, 21.423], [6.646, 8.326, 19.318], [0.342, 4.865, 22.894], [2.822, 6.616, 21.139], [9.055, 3.165, 17.19], [5.542, 6.618, 20.945], [8.4, 1.368, 22.955], [3.149, 4.867, 22.953], [8.07, 6.62, 21.143], [4.054, 4.829, 19.248], [5.216, 3.148, 18.891], [2.676, 8.492, 17.356], [0.341, 8.367, 22.897], [4.171, 8.291, 18.752], [5.541, 10.117, 20.945], [5.35, 10.068, 18.73], [6.677, 6.59, 17.471], [0.11, 6.621, 18.774], [0.295, 3.116, 20.938], [5.59, 1.366, 22.902], [2.824, 3.117, 21.138], [8.401, 8.369, 22.955], [4.295, 3.116, 22.529], [2.844, 8.098, 15.41], [6.959, 1.368, 21.43], [3.148, 1.368, 22.952], [4.015, 3.31, 17.141], [1.472, 10.166, 17.225], [6.96, 4.868, 21.429], [9.235, 6.522, 17.274], [5.274, 6.556, 18.88], [0.279, 10.155, 18.868], [0.292, 10.116, 20.94], [6.697, 4.841, 19.308], [0.293, 6.617, 20.94], [8.402, 4.869, 22.954], [7.891, 8.198, 17.458], [6.957, 8.368, 21.432], [1.711, 4.865, 21.423], [5.299, 6.442, 14.598], [2.666, 4.831, 17.665], [5.272, 4.684, 15.816], [9.476, 4.821, 19.074], [4.292, 10.116, 22.53], [1.475, 8.388, 19.26], [1.432, 3.138, 17.28], [1.415, 4.844, 19.283], [7.21, 6.755, 14.282], [1.71, 1.367, 21.422], [9.546, 6.617, 22.526], [9.436, 1.109, 18.469], [5.59, 4.866, 22.899], [4.182, 1.368, 18.834], [4.293, 6.615, 22.529], [5.545, 3.116, 20.944], [8.016, 4.91, 17.611], [7.326, 5.101, 15.531], [2.971, 1.684, 15.166], [3.148, 8.367, 22.951], [1.606, 6.608, 17.387], [0.341, 1.368, 22.894], [6.467, 3.374, 17.252], [7.893, 8.154, 15.476], [1.409, 1.409, 19.289], [0.034, 3.044, 18.734], [2.82, 10.117, 21.139], [8.07, 10.118, 21.142], [5.589, 8.367, 22.904], [7.918, 2.789, 13.733], [6.977, 10.074, 17.502], [4.051, 10.131, 17.046], [5.617, 5.377, 11.181], [0.999, 8.126, 10.974], [4.108, 10.028, 14.672], [1.567, 4.096, 12.775], [9.327, 3.833, 11.926], [3.319, 6.752, 14.06], [6.688, 1.513, 19.206], [3.156, 3.054, 13.629], [10.429, 2.66, 13.607], [6.945, 1.204, 15.507], [7.694, 1.583, 17.392], [9.508, 8.58, 18.638], [4.259, 6.028, 17.1], [5.343, 3.13, 14.42], [2.839, 1.436, 17.163]]}, "structure_after_r2SCAN": {"cell_angstrom": [10.5, 10.5, 28.0], "elements": "O O O Si O Si Si Si Si O O O Si O O Si O O Si O Si O O Si O Si O Si O Si O O O O O Si O O Si O Si O O O O O O Si O O O O O O O Si O Si Si Si Si O Si O O O O O Si O O O O Hf O Hf Hf O O O O O O O O O Hf Hf O O O Hf O Hf O O O O Hf O Hf O O O Hf O Hf Hf O O O O Hf Hf Hf O Hf Hf O Hf O O O Hf Hf Hf O O O Hf O Hf O O O O O O O O Hf O O O O O O Na Na Na O O Zr O Zr Na O Zr O O O Zr", "tags": "101001111001011111000011000010001111110101010010000100011110101101010100221221221222211121211122222122112111212212211112111122121221112121111222111111111111111111", "positions_angstrom": [[2.345, 5.204, 10.236], [8.64, 5.703, 7.325], [1.842, 9.641, 8.834], [5.654, 4.928, 6.515], [6.681, 10.021, 8.625], [5.452, 0.512, 8.634], [9.455, 3.423, 10.416], [2.251, 5.331, 11.873], [1.438, 4.706, 9.018], [6.353, 4.644, 7.962], [8.553, 8.902, 7.207], [1.649, 1.654, 12.606], [1.719, 0.686, 8.306], [8.146, 10.185, 11.528], [7.239, 5.356, 12.725], [9.393, 0.27, 10.685], [4.301, 9.876, 8.32], [0.345, 10.391, 11.315], [2.967, 1.622, 5.737], [2.766, 3.223, 5.426], [8.082, 9.222, 8.704], [2.188, 3.916, 7.795], [7.731, 8.153, 9.905], [1.769, 0.796, 11.292], [8.873, 7.211, 5.178], [7.969, 4.474, 8.172], [9.904, 9.843, 5.166], [2.728, 4.519, 6.38], [6.579, 3.224, 11.386], [0.227, 0.651, 5.707], [0.451, 7.987, 6.548], [4.494, 1.259, 5.244], [9.216, 1.839, 10.379], [9.357, 10.038, 9.253], [8.326, 4.364, 9.698], [3.192, 8.768, 8.728], [1.721, 1.458, 9.746], [5.622, 9.335, 11.076], [8.563, 2.838, 5.784], [3.984, 2.639, 11.79], [8.208, 5.837, 5.754], [5.363, 1.314, 10.026], [2.876, 1.287, 7.331], [5.858, 1.18, 12.83], [8.455, 3.114, 7.398], [5.592, 3.574, 5.65], [3.761, 5.296, 12.442], [9.53, 8.482, 5.994], [0.432, 0.506, 7.323], [6.58, 5.996, 5.707], [1.726, 0.815, 5.045], [1.683, 6.745, 12.44], [4.114, 5.325, 6.641], [0.811, 6.047, 8.334], [7.326, 1.817, 5.369], [7.166, 8.865, 11.332], [3.07, 10.306, 11.347], [6.35, 2.063, 14.148], [4.076, 9.02, 11.448], [1.43, 6.865, 7.082], [5.418, 2.046, 11.483], [1.761, 5.754, 5.931], [7.658, 3.872, 12.467], [0.288, 3.778, 9.629], [8.563, 4.352, 5.098], [3.96, 8.374, 12.881], [5.712, 1.647, 7.482], [3.537, 8.091, 10.169], [5.797, 2.002, 5.912], [7.238, 7.906, 12.561], [2.737, 7.598, 7.712], [9.898, 2.016, 5.403], [7.716, 3.189, 21.052], [9.19, 10.188, 22.436], [3.021, 4.827, 14.927], [9.192, 3.188, 22.436], [1.353, 8.438, 21.333], [6.299, 8.38, 19.219], [-0.014, 4.936, 22.804], [2.466, 6.688, 21.048], [8.75, 3.23, 17.138], [5.187, 6.69, 20.855], [8.045, 1.44, 22.865], [2.794, 4.938, 22.863], [7.714, 6.691, 21.052], [3.717, 4.904, 19.155], [4.888, 3.223, 18.809], [2.347, 8.57, 17.267], [-0.015, 8.439, 22.807], [3.835, 8.348, 18.651], [5.186, 10.188, 20.855], [5.014, 10.128, 18.648], [6.359, 6.634, 17.371], [-0.202, 6.696, 18.685], [-0.061, 3.188, 20.848], [5.234, 1.438, 22.812], [2.468, 3.188, 21.048], [8.045, 8.44, 22.865], [3.94, 3.187, 22.438], [2.562, 8.172, 15.322], [6.603, 1.44, 21.34], [2.792, 1.439, 22.862], [3.707, 3.378, 17.062], [1.151, 10.244, 17.126], [6.604, 4.939, 21.338], [8.919, 6.592, 17.209], [4.948, 6.621, 18.786], [-0.044, 10.225, 18.78], [-0.063, 10.187, 20.849], [6.356, 4.905, 19.221], [-0.063, 6.689, 20.85], [8.046, 4.941, 22.864], [7.559, 8.264, 17.392], [6.601, 8.44, 21.342], [1.355, 4.937, 21.333], [5.105, 6.499, 14.559], [2.347, 4.899, 17.566], [5.025, 4.74, 15.765], [9.157, 4.896, 19.014], [3.937, 10.188, 22.439], [1.149, 8.462, 19.158], [1.115, 3.21, 17.177], [1.085, 4.909, 19.176], [7.021, 6.78, 14.262], [1.354, 1.439, 21.332], [9.19, 6.689, 22.436], [9.111, 1.166, 18.392], [5.234, 4.938, 22.809], [3.851, 1.438, 18.75], [3.937, 6.687, 22.439], [5.189, 3.188, 20.854], [7.72, 4.972, 17.558], [7.102, 5.125, 15.467], [2.724, 1.767, 15.099], [2.792, 8.438, 22.861], [1.292, 6.679, 17.288], [-0.015, 1.439, 22.804], [6.162, 3.44, 17.17], [7.61, 8.236, 15.421], [1.086, 1.483, 19.186], [-0.276, 3.122, 18.649], [2.465, 10.189, 21.049], [7.714, 10.189, 21.052], [5.233, 8.438, 22.814], [7.741, 2.823, 13.698], [6.643, 10.141, 17.445], [3.732, 10.201, 16.965], [5.531, 5.458, 11.157], [0.917, 8.16, 10.92], [3.782, 10.109, 14.615], [1.477, 4.136, 12.622], [9.23, 3.838, 11.95], [3.143, 6.815, 14.033], [6.353, 1.588, 19.126], [3.018, 3.09, 13.555], [10.345, 2.749, 13.68], [6.709, 1.242, 15.441], [7.386, 1.637, 17.339], [9.185, 8.659, 18.542], [3.955, 6.084, 16.996], [5.148, 3.178, 14.349], [2.527, 1.504, 17.106]]}, "run_times": ["melt and quench of 2 cells with the learned potential PET-MAD, 64 runs (162 atoms): 2,088 to 6,656 s each on 4 vCPUs (AMD EPYC, Intel Xeon).", "r²SCAN relaxation, 127 runs (162 atoms): 109 to 982 s each on 16 vCPUs (AMD EPYC, Intel Xeon).", "HSE06 single point, 4 runs (162 atoms): 477 to 1,001 s each on 16 vCPUs (AMD EPYC, Intel Xeon)."]}